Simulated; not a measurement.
{"property": "charge levels of a point defect", "host": "germanium", "formula": "Ge", "space_group": "Fd-3m", "defect": "Ga on a site of Ge", "symbol": "Ga_Ge", "method": "The defects' values and the gaps are calculated by DFT, and not measured. The main ones are the hybrid HSE06's, with r²SCAN's beside them where those were obtained. The program is the DFT code, a plane-wave PAW code, at 420 eV, with one mean-value k-point in each supercell. In every functional the cell is held at r²SCAN's lattice, and the host's sites and the distances between them are r²SCAN's. At each charge r²SCAN relaxed many starts in the small cell (sites, bonds made or broken, spins and random moves), and the best of those in the main cell. HSE06 then relaxed the best few at the charges that might be stable, with further starts where a carrier might settle on one atom. In the main cell the lowest states' energies add r²SCAN's change from that k-point to a 2×2×2 mesh. Charged cells have Kumagai and Oba's correction (Phys. Rev. B 89, 195205), by our own code, with the static permittivity. Band edges are the perfect crystal's in the same functional, a hybrid's from a coarse mesh plus r²SCAN's change to a fine one, and they aren't shifted to the measured gap. As a check of the size, r²SCAN's lowest structures were relaxed again in the large cell. There is no spin–orbit coupling, dispersion term or vibrational energy. Each run's spin is collinear and fixed. Open shells with no net spin were tried only on dangling bonds in a covalent crystal, or where some moments had turned over by themselves. Holes on separate anions were mostly tried only with parallel spins, so their net spin is undecided.", "known_error": "Against 60 measured levels of pairs, most of them in Si and none a deep one in an oxide, this method's HSE06 missed by 0.09 eV on average and by at most 0.42, so close levels or spins may be in the wrong order, and 14 of the 60 came out metastable or at or beyond a band's edge. Against 18 measured binding energies HSE06 missed by 0.21 eV on average and by at most 0.74, nearly always binding too strongly. Other functionals' values weren't checked against measurements. Levels in wide-gap oxides and nitrides are probably less sure, since they move with the share of exact exchange. The large cell moved about 95% of r²SCAN's levels and bindings by 0.09 eV or less, though it tends to move a layered host's further. Searching 61 defects again, with three times the random moves, found a lower state in HSE06 for 5 of them, by 0.2 to 0.5 eV, and at 7 of 183 stable charges.", "definitions": "Each charge has the lowest sites, shape and spin that were found for it, so a level may join states on unlike sites. Levels are thermodynamic. Stable charges, structures and unlabelled values are HSE06's. A level at or just beyond an edge is of a localised state, and may lie inside the real gap, above all where HSE06's is too narrow. Another functional's values are for the same charges, from its own valence band, and may lie outside its own gap. They're left out where no such state was obtained in it, or its lowest isn't counted. A state isn't counted if a carrier has over 30% of its weight spread on the far half of the atoms, so shallow, hydrogen-like levels are missing, and such a donor or acceptor shows as charged across the gap. Nor is one in which the host breaks down at an extreme charge, by joining its anions with more holes than the parts bring or by further atoms leaving their sites, though most that have a milder charge's shape do count, as do most pairs with v_O at +2. Such states weren't searched in full. A state's energy is its cell's less the perfect cell's, with its electrons exchanged at the valence band's top and no reservoir for its atoms. Its nearest atoms are in Å from its middle. An atom's moment is the spin in its share of the cell, which can be a neighbour's dangling bond's. A small v is a vacancy.", "notes_with_values_in_HSE06_unless_they_name_another_method": [], "band_gap_eV": {"HSE06": 0.75, "r2SCAN": 0.35}, "stable_charges_in_HSE06": [-1], "charge_transition_levels": [], "states": [{"method": "HSE06, with r²SCAN's change to the finer mesh in its energy", "charge": -1, "stable_for_fermi_levels_eV": [0.0, 0.75], "net_spin_μB": 0, "structure": "One Ga lies on a 4-fold site of Ge, with 4 Ge at 2.43 to 2.44 Å.", "energy_eV": {"HSE06": 512.682}, "of_which_Kumagai_Oba_correction_eV": 0.077, "nearest_atoms": ["Ga 0.00 0.00 0.00", "Ge 1.40 1.40 1.41", "Ge -1.41 1.40 -1.40", "Ge 1.40 -1.41 -1.40", "Ge -1.41 -1.41 1.41"]}], "search": {"charges_tried": [-3, -2, -1, 0, 1], "r2SCAN_relaxations_in_the_small_cell": 141, "r2SCAN_relaxations_in_the_main_cell": 5, "HSE06_relaxations": 1}, "host_crystal": {"lattice": "relaxed in r²SCAN", "primitive_cell_Å": ["0.0000 2.8377 -2.8377", "-2.8373 -2.8377 0.0000", "0.0000 2.8377 2.8377"], "atoms_Å": ["Ge -2.1280 0.7094 -2.1283", "Ge -0.7093 2.1283 2.1283"], "static_permittivity_in_r2SCAN_xx_yy_zz": [17.6, 17.6, 17.6], "supercells": {"small": {"atoms": 64, "nearest_image_Å": 11.3}, "main": {"atoms": 216, "nearest_image_Å": 17.0, "matrix": [[3, 6, 3], [3, 0, 3], [3, 0, -3]], "k_point": [0.23, -0.23, -0.25]}, "large": {"atoms": 440, "nearest_image_Å": 23.7}}}, "run_times": ["search of many r²SCAN relaxations, four at a time, in the small cell, 5 runs (64 atoms): 399 to 1,019 s each on 16 vCPUs (AMD EPYC).", "r²SCAN relaxation, in the main cell: 79 s on 32 vCPUs (AMD EPYC).", "r²SCAN relaxation, in the main cell, 5 runs: 6 to 9 s each on one H100.", "HSE06 band edges, in the primitive cell (2 atoms): 10 s on 32 vCPUs (AMD EPYC).", "r²SCAN band edges, in the primitive cell, 2 runs (2 atoms): 6 to 20 s each on 32 vCPUs (AMD EPYC).", "HSE06 relaxation, in the main cell, 2 runs: 16 to 18 s each on one H100.", "r²SCAN single point, in the main cell on 2×2×2 k-points: 239 s on 32 vCPUs (AMD EPYC).", "r²SCAN single point, in the main cell on 2×2×2 k-points, 2 runs: 10 s each on one H100.", "r²SCAN single point, in the main cell: 5 s on one H100.", "r²SCAN relaxation, in the large cell, 2 runs: 14 to 17 s each on one H100."]}